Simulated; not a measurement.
{"formula": "Ta3VMn2", "space_group": "P4/mmm", "property": "altermagnetism and spin splitting", "method": {"name": "r²SCAN", "program": "dft", "known_error": "Its classing of a given order agreed with a second analysis for all 137 antiferromagnets in our tests, so it is as sure as the calculated order and structure."}, "notes": ["In the calculated order, spins are opposed in all of the V–V pairs at 3.06 Å and in none at 4.33 Å. The real crystal's pattern can be another.", "The values leave out spin–orbit coupling."], "caution": "The crystal's structure or ground state is in some doubt; see the notes after the results.", "values": {"is_altermagnet": false, "largest_spin_moment_within_a_sphere_μB": 0.59}, "structure": {"cell": {"a": 3.064, "c": 9.363}, "sites": [["Ta", "1a", 0, 0, 0], ["Ta", "2g", 0, 0, 0.3238], ["V", "1d", 0.5, 0.5, 0.5], ["Mn", "2h", 0.5, 0.5, 0.1617]], "relaxed_in": "r²SCAN", "starting_structure": "a calculated one from the Alexandria database"}, "ground_state": {"method": "r²SCAN", "program": "dft", "energy_above_hull_meV_per_atom": 52, "magnetic_order": "antiferromagnetic"}, "notes_on_the_results": {"notes": ["It isn't an altermagnet, since a translation takes one spin's atoms to the other's, which makes the two spins' bands the same at every k-point. None of the orders that were searched is one.", "The remaining notes are on the crystal's structure and ground state.", "Only some starts reach its moments, and DFT often gives such a metal moments that the real one lacks, so this one's may not be real."]}}